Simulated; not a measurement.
{"material": "amorphous Ge₃₄Te₃₉Se₂₇", "family": "selector and phase-change alloys", "design": {"base": "Se", "second": "Ge", "second_percent": 34, "third": "Te", "third_percent": 39, "fourth": null, "fourth_percent": 0}, "nominal_atomic_percent": {"Ge": 34.0, "Se": 27.0, "Te": 39.0}, "method": "One cell of this glass, which learned potentials quenched from the melt and DFT then relaxed. One cell's values scatter about the glass's. The melts were cooled under a load, which was chosen to bring six trial glasses near their measured densities. So fast a quench leaves more disorder than a real glass has, and the composition may really crystallise or unmix. VASP then calculated the cells in r²SCAN+rVV10 at one k-point, without spin. A cell counts as relaxed if no force is over 0.15 eV/Å. A learned potential proposes how the ions follow a strain or a field, and directions in which it slides are pinned. That can leave one cell's modulus a fifth too high. The moduli are Voigt's averages, an upper bound. Neighbours are counted within 0.4 Å of the sum of their covalent radii but not across four-membered rings, and their means are over the atoms. The mean bond length averages each kind of bond's median. The formation energy is from the elements' crystals and molecules, whose runs had their own cutoff and k-meshes, with no correction. The electrons' responses are plain r²SCAN's. The spectrum is of independent electrons on a finer mesh, with the empty bands raised by HSE06's shift. Tauc's line is fitted where α is 100,000 to 400,000 per cm. The index is at 1550 nm, from that spectrum alone. The index leaves out the defects' absorption, below the Tauc gap or under 0.25 eV in r²SCAN. A nearly gapless cell's index can be a fifth from the others'.", "check_against_measurements": {"summary": "Against measurements on chalcogenide films and glasses, this method's mean error, and its root-mean-square error in a change, were: density 3% low and 4% (32 cases, and 1 with no value); Young's modulus 14% low and 20% (32 cases); index 7% high and 11% (18 cases); dielectric constant κ 4% high and 24% (8 cases, and 2 with no value); Tauc gap 22% low and 29% (27 cases). Over amorphous materials of all sorts, they were 1% high and 2% for 50 bond lengths, and 1% high and 13% for 53 coordination numbers. Between like materials the Tauc gap did no better than predicting no change. There were too few cases to judge dielectric constant κ. No formation energy or thermal conductivity was compared.", "properties": {"density": {"bar": "met", "least_change_taken_as_resolved": "10%"}, "Young's modulus": {"bar": "missed, with an error in a change of 20%, against a bar of 13% and 44% for predicting no change", "least_change_taken_as_resolved": "22%"}, "refractive index": {"bar": "missed, with an error in a change of 11%, against a bar of 3.5% and 22% for predicting no change", "least_change_taken_as_resolved": "13%"}, "mean bond length": {"bar": "missed, with an error in a change of 2.7% among films, against a bar of 2% and 22% for predicting no change", "least_change_taken_as_resolved": "4%"}, "mean coordination number": {"bar": "missed, with an error in a change of 13% (15% among films), against a bar of 10% and 69% for predicting no change", "least_change_taken_as_resolved": "17%"}}, "failed": {"Tauc gap, between like materials": "an error in a change of 29%, against a bar of 9% and 24% for predicting no change"}}, "atoms_in_the_cell": {"Ge": 34, "Se": 27, "Te": 39}, "density_g_per_cm3": 5.053, "youngs_modulus_gpa": 24.689, "mean_coordination": 2.7, "mean_bond_length_angstrom": 2.563, "formation_energy_ev_per_atom": -0.06, "bulk_modulus_gpa": 17.92, "shear_modulus_gpa": 9.717, "failures": [], "structure_from_the_learned_potential": {"cubic_cell_side_angstrom": 14.608, "positions_angstrom": {"Ge": [[8.226, 11.357, 5.992], [0.616, 3.614, 13.386], [8.832, 3.188, 9.029], [6.36, 9.949, 4.799], [7.956, 3.856, 0.026], [2.207, 11.599, 13.388], [7.535, 0.413, 14.054], [4.48, 2.576, 14.072], [4.437, 7.823, 6.713], [14.487, 2.508, 4.963], [1.321, 3.95, 7.733], [10.614, 12.504, 8.727], [0.729, 8.523, 1.629], [14.361, 11.884, 8.35], [11.73, 9.406, 2.276], [5.234, 9.62, 12.828], [12.431, 4.665, 9.682], [1.402, 0.19, 0.519], [12.145, 11.346, 5.494], [3.332, 12.32, 2.179], [3.519, 6.565, 3.178], [5.889, 1.491, 8.222], [11.143, 11.45, 13.528], [12.826, 3.582, 1.674], [2.267, 0.485, 7.695], [7.85, 11.918, 13.556], [6.058, 8.426, 10.103], [9.151, 14.581, 6.392], [14.435, 9.309, 13.998], [8.784, 6.723, 2.314], [3.156, 2.876, 10.552], [9.461, 6.657, 9.598], [6.557, 6.55, 3.454], [10.539, 3.688, 2.917]], "Se": [[6.39, 10.44, 0.111], [8.974, 13.066, 4.492], [9.246, 10.669, 12.179], [11.91, 13.342, 6.856], [14.511, 4.215, 3.287], [8.272, 12.59, 8.152], [4.312, 7.188, 9.023], [8.198, 8.665, 9.085], [2.937, 9.329, 13.413], [10.941, 2.657, 9.871], [4.176, 1.323, 12.041], [6.015, 7.452, 12.252], [2.005, 6.476, 1.366], [5.744, 4.573, 13.964], [8.377, 2.87, 2.199], [1.148, 13.297, 6.755], [13.652, 3.388, 6.988], [1.219, 1.85, 9.459], [5.105, 8.312, 2.722], [5.057, 4.72, 3.228], [7.807, 5.051, 10.145], [8.696, 2.245, 13.071], [7.688, 1.227, 9.696], [5.52, 10.683, 10.708], [3.746, 13.005, 14.486], [10.364, 5.867, 3.871], [6.729, 13.616, 12.306]], "Te": [[2.468, 2.341, 5.727], [11.294, 6.532, 11.426], [10.316, 9.645, 6.253], [2.146, 10.156, 3.115], [4.429, 14.065, 8.794], [14.479, 10.317, 6.105], [9.299, 6.057, 14.435], [0.386, 7.017, 8.691], [9.09, 13.386, 0.699], [11.525, 10.136, 9.189], [2.079, 4.962, 11.685], [13.038, 0.579, 3.952], [4.413, 10.4, 6.592], [5.021, 13.41, 5.616], [6.679, 1.344, 5.721], [2.234, 2.907, 0.798], [5.655, 1.032, 1.162], [13.41, 7.707, 3.249], [2.05, 12.645, 11.015], [13.237, 1.099, 0.742], [11.832, 8.869, 14.317], [2.37, 6.673, 5.54], [12.246, 11.871, 2.918], [10.944, 5.73, 7.605], [11.435, 13.99, 10.716], [9.118, 9.29, 2.568], [13.921, 1.536, 12.559], [8.435, 3.681, 6.447], [14.457, 8.519, 11.144], [5.818, 12.445, 3.129], [6.946, 7.206, 5.971], [13.081, 7.747, 6.952], [4.705, 3.762, 8.643], [12.789, 11.563, 11.356], [10.799, 2.146, 5.057], [1.729, 10.216, 9.709], [14.557, 11.902, 0.014], [13.437, 5.256, 14.332], [1.936, 14.287, 3.093]]}}, "structure_relaxed_by_dft": {"cubic_cell_side_angstrom": 14.656, "positions_angstrom": {"Ge": [[8.276, 11.246, 6.056], [0.781, 3.949, 13.22], [8.777, 3.157, 9.034], [6.411, 9.879, 4.807], [7.986, 3.833, 0.073], [2.229, 11.614, 13.369], [7.593, 0.405, 14.066], [4.525, 2.608, 14.0], [4.436, 7.895, 6.791], [14.534, 2.537, 4.914], [1.372, 4.1, 7.603], [10.628, 12.43, 8.686], [0.664, 8.581, 1.964], [14.437, 11.944, 8.439], [11.673, 9.383, 2.402], [5.283, 9.694, 12.879], [12.297, 4.689, 9.951], [1.373, 0.429, 0.384], [12.317, 11.285, 5.566], [3.308, 12.443, 2.06], [3.444, 6.565, 3.278], [5.866, 1.486, 8.08], [11.184, 11.404, 13.584], [12.901, 3.941, 1.467], [2.128, 0.636, 7.631], [7.93, 11.922, 13.575], [6.077, 8.487, 10.134], [9.136, 14.542, 6.34], [14.481, 9.264, 14.364], [8.776, 6.672, 2.434], [3.303, 2.917, 10.448], [9.366, 6.624, 9.632], [6.512, 6.508, 3.493], [10.678, 3.652, 2.861]], "Se": [[6.4, 10.535, 0.127], [8.92, 12.943, 4.491], [9.3, 10.556, 12.272], [11.878, 13.324, 6.8], [14.609, 4.203, 3.222], [8.266, 12.555, 8.178], [4.284, 7.281, 9.105], [8.216, 8.703, 9.132], [2.992, 9.348, 13.428], [10.853, 2.616, 9.948], [4.267, 1.339, 11.957], [6.086, 7.528, 12.302], [1.888, 6.564, 1.501], [5.819, 4.6, 14.008], [8.409, 2.911, 2.252], [0.982, 13.493, 6.757], [13.711, 3.447, 6.931], [1.229, 2.08, 9.448], [5.049, 8.281, 2.761], [4.964, 4.7, 3.297], [7.692, 5.015, 10.111], [8.737, 2.263, 13.109], [7.617, 1.18, 9.628], [5.559, 10.754, 10.758], [3.764, 13.053, 14.413], [10.368, 5.807, 3.953], [6.852, 13.633, 12.301]], "Te": [[2.47, 2.274, 5.551], [11.089, 6.666, 11.508], [10.461, 9.576, 6.348], [2.232, 10.283, 3.202], [4.286, 14.206, 8.673], [14.63, 10.318, 6.265], [9.295, 6.078, 14.582], [0.416, 6.469, 9.213], [9.213, 13.427, 0.63], [11.576, 10.061, 9.14], [2.546, 5.095, 11.634], [13.091, 0.587, 3.921], [4.488, 10.48, 6.614], [4.942, 13.466, 5.54], [6.666, 1.262, 5.596], [2.27, 3.092, 0.644], [5.65, 1.025, 1.057], [13.336, 7.689, 3.456], [2.141, 12.667, 11.017], [13.335, 1.331, 0.71], [11.875, 8.876, 14.483], [2.323, 6.747, 5.644], [12.331, 11.825, 2.99], [10.989, 5.719, 7.699], [11.441, 13.86, 10.719], [9.082, 9.263, 2.771], [13.908, 1.948, 12.564], [8.425, 3.663, 6.489], [0.108, 7.984, 11.944], [5.767, 12.471, 3.075], [6.935, 7.207, 6.031], [13.272, 7.539, 7.447], [4.721, 3.787, 8.424], [12.849, 11.539, 11.43], [10.832, 2.057, 5.024], [1.689, 10.353, 9.621], [0.004, 11.865, 0.022], [13.768, 5.889, 13.804], [1.928, 14.446, 2.945]]}}, "run_times": ["melt and quench on a learned NEP in LAMMPS, and an anneal on PET-MAD-S 1.6, 6 runs (100 atoms): 1,105 to 1,145 s each on 4 vCPUs (AMD EPYC).", "r²SCAN+rVV10 relaxation in VASP, 6 runs (100 atoms): 768 to 1,789 s each on 16 vCPUs (AMD EPYC).", "r²SCAN response to a field in VASP, 3 runs (100 atoms): 3,252 to 7,181 s each on 16 vCPUs (AMD EPYC).", "r²SCAN+rVV10 force constants in VASP, 3 runs (100 atoms): 691 to 853 s each on 16 vCPUs (AMD EPYC).", "r²SCAN+rVV10 elastic constants in VASP, 6 runs (100 atoms): 1,139 to 1,804 s each on 16 vCPUs (AMD EPYC).", "HSE06 levels in VASP, 4 runs (100 atoms): 159 to 401 s each on 16 vCPUs (AMD EPYC).", "r²SCAN optical spectrum in VASP, 4 runs (100 atoms): 751 to 895 s each on 16 vCPUs (AMD EPYC).", "r²SCAN response to a field in VASP, with no result: 8,760 s on 16 vCPUs (AMD EPYC)."]}